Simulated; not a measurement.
{"formula": "MgRhIn4", "space_group": "Pmma", "property": "plasma frequency and Fermi velocity", "method": {"name": "r²SCAN", "program": "The DFT code and BoltzTraP2 26.3.1", "known_error": "In our tests on 28 metals, its plasma frequencies missed the measured ones by 13% in the median and were mostly too high, most of all in the magnets Fe and FeSn, at 1.7 and 2.6 times the measured."}, "notes": ["BoltzTraP2 interpolated the bands from 924 irreducible k-points. The sums over the Fermi surface are at 300 K, without spin–orbit coupling. The plasma frequency is Drude's, unscreened. All electrons are taken to have one mean free path λ, which isn't calculated. Correlations that make electrons heavier are left out."], "caution": "The crystal's structure or ground state is in some doubt; see the notes after the results.", "structure": {"cell": {"a": 8.906, "b": 4.161, "c": 7.155}, "sites": [["Mg", "2e", 0.25, 0, 0.428], ["Rh", "2e", 0.25, 0, 0.8015], ["In", "2a", 0, 0, 0], ["In", "2f", 0.25, 0.5, 0.0889], ["In", "4j", 0.0665, 0.5, 0.6834]], "relaxed_in": "r²SCAN", "starting_structure": "a guess, made by putting other elements into another crystal's structure, and relaxing or resizing it with learned potentials"}, "values": {"plasma_frequency_eV": 4.36, "rms_fermi_velocity_1e5_m_per_s": 7.3, "resistivity_times_mean_free_path_1e-16_ohm_m2": 20.5, "lowest_plasma_frequency_eV": 3.81, "highest_plasma_frequency_eV": 5.18, "resistivity_times_mean_free_path_along_best_axis_1e-16_ohm_m2": 15.3, "resistivity_times_mean_free_path_along_worst_axis_1e-16_ohm_m2": 24.9}, "ground_state": {"method": "r²SCAN", "program": "dft", "energy_above_hull_meV_per_atom": 25, "magnetic_order": "none"}, "notes_on_the_results": {"notes": ["The plasma frequency is 5.18 eV along b, 3.97 along a and 3.81 along c, with a root mean square of 4.36. On their own k-mesh, these sums have 0.30 states per eV and atom at the Fermi level.", "The resistivity times λ is 15.3 × 10⁻¹⁶ Ω m² along b, 24.4 along c and 24.9 along a, with a harmonic mean of 20.5.", "The remaining notes are on the crystal's structure and ground state.", "Another structure of this formula, one from Alexandria in space group I4/mcm, lies 14 meV per atom below the crystal."]}, "run_times": {"this_property": ["r²SCAN single point with band energies, 7 runs (12 atoms, 168 k-points): from 8 s (bands at 60 k-points) to 63 s (bands at 360 k-points) on 16 vCPUs, summing to 3.4 min.", "BoltzTraP2, band interpolation and Boltzmann transport, 4 runs (12 atoms): from 6 s (6 bands, 60 irreducible k-points) to 9 s (7 bands, 924 irreducible k-points) on 4 vCPUs (AMD EPYC), summing to 28 s.", "Together these used 56 vCPU-minutes."]}}